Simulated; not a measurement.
{"formula": "AgAu3S2", "space_group": "R-3m", "property": "spin–orbit splittings at the band edges", "method": {"name": "r²SCAN with spin–orbit coupling", "program": "dft", "known_error": "In our tests on 11 semiconductors with no atom heavier than tellurium, r²SCAN's split-off energies were typically 5% under the measured ones (in Carrier and Wei, arXiv:cond-mat/0403409), while its gaps are usually too narrow, and its spin splittings have had only one test against measurement (Sakano et al., arXiv:1205.3005)."}, "notes": ["The bands, and so the gap, were made self-consistent with spin–orbit coupling, with no atom moved.", "The crystal has an inversion, which with time reversal keeps every level twofold, so no band's spins are split.", "The remaining notes are on the crystal's structure and ground state.", "r²SCAN+rVV10 puts Cu's and Ag's filled d levels too high, so such a compound's gap is typically 0.6 to 1.1 eV too narrow, and can close.", "With spin–orbit coupling a gap in r²SCAN+rVV10 is usually too narrow, so it needn't be nearer the real one than the gap without."], "caution": "The crystal's structure or ground state is in some doubt; see the notes after the results.", "values": {"r²SCAN_gap_without_the_coupling_eV": 1.89, "r²SCAN_gap_with_the_coupling_eV": 1.58, "valence_top_at": "Γ", "conduction_bottom_at": "Γ", "valence_spin_splitting_meV": 0, "valence_spin_splitting_coefficient_α_eV_Å": 0, "conduction_spin_splitting_meV": 0, "conduction_spin_splitting_coefficient_α_eV_Å": 0}, "structure": {"cell": {"a": 6.432, "c": 11.387}, "sites": [["Ag", "3a", 0, 0, 0], ["Au", "9e", 0.5, 0, 0], ["S", "6c", 0, 0, 0.2143]], "relaxed_in": "r²SCAN+rVV10", "starting_structure": "a calculated one, made by putting other elements into a structure from the Materials Project or the Crystallography Open Database and relaxing it with the learned potential PET-OMat"}, "ground_state": {"method": "r²SCAN+rVV10", "program": "dft", "energy_above_hull_meV_per_atom": 34, "magnetic_order": "none"}, "notes_on_the_results": {"notes": ["Without the coupling, neither edge is a threefold level that lies clear of the other bands, so no split-off energy is given.", "The remaining notes are on the crystal's structure and ground state.", "The crystal's relaxation moved far from the starting structure."]}, "run_times": {"this_property": ["r²SCAN single point, 2 runs (6 atoms): 6 s (72 k-points) and 8 s (7×7×7 k-mesh) on 4 vCPUs (AMD EPYC).", "r²SCAN single point with band energies, 5 runs (6 atoms, 72 k-points): from 7 s (bands at 31 k-points) to 10 s (bands at 43 k-points) on 4 vCPUs (AMD EPYC), summing to 42 s.", "r²SCAN+SOC single point with band energies (6 atoms, 72 k-points, with a search for the band edges over many further k-points): 7 s on 16 vCPUs (AMD EPYC).", "Together these used 5.6 vCPU-minutes."]}}